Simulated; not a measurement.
{"formula": "GaAs", "space_group": "F-43m", "property": "point defect", "of": {"defect": "As on Ga's site"}, "method": {"name": "HSE06 supercell at one k-point, with the atoms relaxed from where r²SCAN left them after a search in PBEsol, and corrected for its size, with r²SCAN's changes of energy in a larger supercell of 128 atoms", "program": "VASP 6.6.1, with our DFT code for the band gap and the permittivities, our DFT code for the step to the valence-band top, and pydefect 0.10.1 for the correction", "known_error": "This sort of defect wasn't checked systematically, but donors' levels deeper than 0.1 eV were 0.3 eV from measured ones on average, and anion vacancies' 0.5 eV; those tests had no larger supercell and no relaxation in the hybrid. Any check of this hybrid's levels against measurement, here or in the notes, used r²SCAN's step from the supercell's highest filled level to the valence-band top. None was repeated with the hybrid's own step, which is used here. That step is calculated in our DFT code, and is taken to be the same in VASP."}, "notes": ["Only the nearest neighbours are listed, so longer bonds may be left out."], "structure": {"cell": {"a": 5.666}, "sites": [["Ga", "4a", 0, 0, 0], ["As", "4c", 0.25, 0.25, 0.25]], "relaxed_in": "r²SCAN", "starting_structure": "a measured one from the Crystallography Open Database"}, "values": {"host_band_gap_eV": 1.35, "stable_charges": [2, 1, 0], "transition_levels": [{"charges": "+2/+1", "above_valence_band_eV": 0.44, "below_conduction_band_eV": 0.91}, {"charges": "+1/0", "above_valence_band_eV": 0.81, "below_conduction_band_eV": 0.54}], "capture_of_a_carrier": {"charge_before": 0, "captures": "hole", "zero_phonon_line_eV": 0.81, "relaxation_energy_eV": 0.19, "mean_phonon_energy_meV": 25, "huang_rhys_factor": null, "classical_barrier_to_nonradiative_capture_eV": null, "emission_peak_if_radiative_eV": 0.62, "emission_width_at_300_K_eV": 0.24}}, "ground_state": {"method": "r²SCAN", "program": "our DFT code", "energy_above_hull_meV_per_atom": 0, "magnetic_order": "none"}, "notes_on_the_results": {"notes": ["Charges from +2 to −4 were calculated, in a supercell of 54 atoms whose images lie 12.0 Å apart. There, at one mean-value k-point, away from Γ, VASP relaxed 26 defect structures with PBEsol, and then, with r²SCAN, the best at each charge that the defect held. A relaxation stops, often at its first step in the second functional, once it is predicted to gain under 4 meV more in the first or 8 meV in the second, and that gain is counted. One that runs out of steps may have up to 50 meV left. The size correction (after Kumagai and Oba) uses a static permittivity of 13.6.", "VASP then relaxed the perfect cell and seven of the defect's structures in HSE06, on the same lattice. The perfect cell's atoms hardly moved. The valence-band top is the perfect cell's highest level, moved by HSE06's own step from its k-point to the true top, and the gap of 1.4 eV is HSE06's by our DFT code. The step from the perfect cell's highest filled level to the valence-band top is 0.21 eV, by two HSE06 runs in our DFT code on r²SCAN's structures: the perfect supercell at its one k-point, and the crystal's own cell on a k-mesh. Having only one k-point shifts that level, usually downwards through the exact exchange, and counting the step from it cancels that error.", "With r²SCAN, VASP also relaxed the states that are stable or nearly so in a larger supercell, of 128 atoms whose images lie 16.0 Å apart, and corrected them likewise. That changed their energies by −0.03 eV at +2, +0.01 eV at +1 and +0.02 eV at 0. HSE06 wasn't run in that cell, and its energies at those charges are given the same changes.", "As the Fermi level rises through the gap, the defect's charge goes from +2 to +1, then 0. (+2/+1) lies 0.44 eV above the valence-band top and 0.91 eV below the conduction-band bottom. (+1/0) lies 0.81 eV above the valence-band top and 0.54 eV below the conduction-band bottom. No negative state was found to be stable in the gap (though the crossing (0/−1) lies only 0.38 eV inside the conduction band).", "Counting from the valence-band top, the study from r²SCAN's energies, in the same gap, has (+2/+1) at 0.30 eV; (+1/0) at 0.73 eV.", "At a charge of +2, it has 4 As at 2.48 Å, where Ga had 4 As at 2.45 Å. At a charge of +1, with one unpaired electron and 78% of the atoms' spin on five As, it has 4 As at 2.51 to 2.55 Å, where Ga had 4 As at 2.45 Å. At a charge of 0, it has 4 As at 2.52 to 2.59 Å, where Ga had 4 As at 2.45 Å.", "The defect's own relaxation in HSE06 gained 0.01 eV at +2, 0.00 eV at +1, 0.00 eV at 0, 0.02 eV at −1, 0.01 eV at −2, 0.01 eV at −3 and 0.01 eV at −4.", "At a charge of 0 the defect can capture a hole from the valence-band top, which frees 0.81 eV. The atoms then move, and give 0.19 eV to phonons, so the emission peaks at 0.62 eV. Of that relaxation, 0.03 eV is the correction for the cell's size, mostly for the ions' polarisation beyond it. The motion and its forces are only those within the cell. By the forces that set off that motion, the phonons' mean energy is 25 meV. That makes the band 0.16 eV wide at half its height in the cold, and 0.24 eV at 300 K. The classical barrier to capture and the Huang–Rhys factor are too sensitive to the small forces that were left on the initial structure to be given. Any error in HSE06's gap passes into these energies. Stiff modes rule the phonons' mean energy, so a Huang–Rhys factor made from it would be a lower bound. In our one test, HSE06 put the emission of C in GaN 0.6 eV too low.", "The remaining notes are on the crystal's structure and ground state.", "At its size, the gap in r²SCAN is typically 20 to 40% too narrow, by our tests, and can be under half the real one."]}, "run_times": {"this_property": ["Our DFT code, r²SCAN single point (2 atoms, 6×6×6 k-mesh): 3 s on 4 vCPUs (AMD EPYC).", "Our DFT code, HSE06 single point with band energies (2 atoms, 7×7×7 k-mesh, bands at 1 k-point): 8 s on 16 vCPUs (AMD EPYC).", "Our DFT code, r²SCAN single point with band energies (2 atoms, 7×7×7 k-mesh, bands at 4 k-points): 4 s on 4 vCPUs (AMD EPYC).", "Our DFT code, r²SCAN DFPT Γ-point phonons, permittivity and Born charges with their ground state (2 atoms, 8×8×8 k-mesh, 8×8×8 k-mesh for the density and further k-points of its own for the field's response): 16 s on 4 vCPUs (Intel Xeon).", "pydefect, finite-size charge corrections, 38 runs: 1 to 3 s each on 4 vCPUs, summing to 81 s.", "Our DFT code, HSE06 single point of the perfect supercell for the step to the valence-band top (54 atoms, 1 k-point): 38 s on 16 vCPUs (Intel Xeon).", "Our DFT code, HSE06 single point with band edges for the step to the valence-band top (2 atoms, 576 k-points): 17 s on 16 vCPUs (Intel Xeon).", "Its runs, timed or not, include those on the perfect crystal, and the semilocal search for the defect's structures."]}}